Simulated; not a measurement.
{"formula": "Sc2Ir2Ga3Ge", "space_group": "Cm", "property": "orbital make-up of the electronic states", "method": {"name": "r²SCAN, with Löwdin's projections of the states", "program": "our DFT code", "known_error": "In our tests on 61 crystals, our DFT code and VASP agreed within 0.05 eV on a centre and 1 point on a share nine times in ten, but another choice of orbitals often changes a share by 10 to 60% of itself, and typically moves a centre by 0.1 eV, or by 0.3 for an early metal's d and 0.7 for a metal's p."}, "notes": ["Our DFT code projects the states on free atoms' orbitals, made orthogonal by Löwdin's method, and our own script averages over energy, so counts and shares are approximate.", "A shell's centre is the mean energy of the middle 80% of its filled states, over all its element's atoms, and its marks are the means around their 10% and 90% points. Its count includes its share of the bonds, so a formally empty shell has one too.", "Energies are from the Fermi level, and states are counted down to −12 eV, or −17 for Sc 3d, Ga 4s, Ga 4p, Ge 4s and Ge 4p. A shell may have gaps between its marks, so its centre is a mean and needn't be a level. Weight in a distant band can pull a mark far out, and the centre too.", "Densities of states are of both spins, and are converged to about 5%, except beside narrow peaks and in dips. Those at the Fermi level are averaged over about 0.1 eV, so beside a steep edge they take in its tail.", "The rest of the states lies in shells that aren't named, such as most elements' outer s, or in no orbital, as between the atoms. Most metals' empty p shells aren't projected on, so their neighbours' counts and shares take in part of that weight.", "The d shell of Sc is wide enough to take in part of the neighbours' states, so its weight in the filled states and at the Fermi level can be too high.", "These states are calculated without spin–orbit coupling, which would split Ir 5d."], "values": {"filled_shells": {"Sc 3d": {"electrons_per_atom": 1.8, "centre_eV": -2.23, "lower_mark_eV": -6.3, "upper_mark_eV": -0.2}, "Ir 5d": {"electrons_per_atom": 8.1, "centre_eV": -2.92, "lower_mark_eV": -5.1, "upper_mark_eV": -1.1}, "Ga 4s": {"electrons_per_atom": 1.1, "centre_eV": -7.04, "lower_mark_eV": -9.8, "upper_mark_eV": -2.5}, "Ga 4p": {"electrons_per_atom": 2.3, "centre_eV": -3.52, "lower_mark_eV": -8.1, "upper_mark_eV": -0.6}, "Ge 4s": {"electrons_per_atom": 1.3, "centre_eV": -9.37, "lower_mark_eV": -11.1, "upper_mark_eV": -3.9}, "Ge 4p": {"electrons_per_atom": 2.9, "centre_eV": -3.91, "lower_mark_eV": -7.4, "upper_mark_eV": -0.8}}, "states_at_the_fermi_level_per_eV_per_atom": 0.48, "mean_states_per_eV_per_atom_in_ranges_from_the_fermi_level": {"−1.5 to 0 eV": 0.56, "−0.3 to 0 eV": 0.54, "0 to 0.3 eV": 0.42, "0 to 1.5 eV": 0.33}, "shares_at_the_fermi_level_percent": {"Sc 3d": 38, "Ga 4p": 24, "Ir 5d": 22, "Ge 4p": 7, "Ga 4s": 2, "Ge 4s": 1, "the rest": 6}, "states_at_the_fermi_level_per_eV_per_atom_of_its_element": {"Sc 3d": 0.73, "Ir 5d": 0.42, "Ga 4s": 0.029, "Ga 4p": 0.3, "Ge 4s": 0.026, "Ge 4p": 0.26}}, "structure": {"cell": {"a": 9.737, "b": 4.179, "c": 6.551, "beta": 90.42}, "sites": [["Sc", "2a", 0, 0, 0], ["Sc", "2a", 0.1665, 0, 0.5003], ["Ir", "2a", 0.2859, 0, 0.9987], ["Ir", "2a", 0.8794, 0, 0.5099], ["Ga", "2a", 0.4503, 0, 0.3003], ["Ga", "2a", 0.7105, 0, 0.8036], ["Ga", "2a", 0.7163, 0, 0.2051], ["Ge", "2a", 0.4491, 0, 0.7044]], "relaxed_in": "r²SCAN", "starting_structure": "a calculated one from the Open Quantum Materials Database"}, "ground_state": {"method": "r²SCAN", "program": "our DFT code", "energy_above_hull_meV_per_atom": 44, "magnetic_order": "none"}, "notes_on_the_results": {"notes": ["Within 1.5 eV of the Fermi level the density of states, per eV and atom and averaged over about 0.1 eV, is highest (0.83) at the upper end of that range. Within 1.5 eV of the Fermi level it is lowest (0.18) at +0.95 eV."]}, "run_times": {"this_property": ["Our DFT code, r²SCAN single point with density of states (8 atoms, 486 k-points, 2,890-point k-mesh for the density of states): 75 s on 16 vCPUs (AMD EPYC)."]}}